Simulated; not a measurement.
{"formula": "MnCrO4", "space_group": "C2/m", "property": "orbital make-up of the electronic states", "method": {"name": "r²SCAN+U (U = 1.7 eV on Mn and 1 eV on Cr), with Löwdin's projections of the states", "program": "our DFT code", "known_error": "In our tests on eleven compounds of Cr to Ni, VASP's U, which acts on other orbitals than our DFT code's, gave the d states 1 to 9 points more of the valence edge, in one made the lowest empty state another band's, and moved the d states' centre up by up to 0.4 eV and the anion's p down by up to 0.6 in the five where those were compared, while another choice of orbitals often changes a share by 10 to 60% of itself."}, "notes": ["Our DFT code projects the states on free atoms' orbitals, made orthogonal by Löwdin's method, and our own script averages over energy, so counts and shares are approximate.", "A shell's centre is the mean energy of the middle 80% of its filled states, over all its element's atoms, and its marks are the means around their 10% and 90% points. Its count includes its share of the bonds, so a formally empty shell has one too.", "What a shell has below the lowest energy that is counted, as in the 2s bands of N, O and F, is left out, so its count can be short.", "Energies are from the valence-band top, and states are counted down to −12 eV. A shell may have gaps between its marks, so its centre is a mean and needn't be a level. Weight in a distant band can pull a mark far out, and the centre too.", "The U lowers the filled states of the shell that it acts on and raises the empty ones, so these figures depend on its size.", "The shares of the highest filled and the lowest empty state are means over any states that are degenerate with them. Those within 0.3 eV can differ, since a flatter band nearby can outweigh that state.", "The rest of the states lies in shells that aren't named, such as most elements' outer s, or in no orbital, as between the atoms. Most metals' empty p shells aren't projected on, so their neighbours' counts and shares take in part of that weight.", "The remaining notes are on the crystal's structure and ground state.", "In our tests on oxides of divalent Mn or Ni, the gap in r²SCAN with a U was mostly too narrow, by up to 1.8 eV.", "r²SCAN+U can choose the wrong magnetic order, or give one to a crystal that really has none."], "caution": "The crystal's structure or ground state is in some doubt; see the notes after the results.", "values": {"filled_shells": {"Mn 3d": {"electrons_per_atom": 5.1, "centre_eV": -2.56, "lower_mark_eV": -5.4, "upper_mark_eV": -0.4}, "Cr 3d": {"electrons_per_atom": 3.9, "centre_eV": -4.99, "lower_mark_eV": -6.0, "upper_mark_eV": -2.6}, "O 2p": {"electrons_per_atom": 4.8, "centre_eV": -3.73, "lower_mark_eV": -5.8, "upper_mark_eV": -1.5}}, "shares_within_0.3_eV_of_the_valence_band_top_percent": {"Mn 3d": 45, "O 2p": 42, "Cr 3d": 9, "the rest": 4}, "shares_within_0.3_eV_of_the_conduction_band_bottom_percent": {"Cr 3d": 54, "O 2p": 35, "Mn 3d": 4, "the rest": 7}, "shares_of_the_highest_filled_state_percent": {"O 2p": 46, "Mn 3d": 45, "Cr 3d": 6, "the rest": 3}, "shares_of_the_lowest_empty_state_percent": {"Cr 3d": 56, "O 2p": 31, "Mn 3d": 5, "the rest": 8}}, "structure": {"cell": {"a": 10.07, "b": 9.298, "c": 6.844, "beta": 103.63}, "sites": [["Mn", "4g", 0, 0.1857, 0], ["Mn", "4i", 0.2084, 0, 0.3697], ["Cr", "4h", 0, 0.255, 0.5], ["Cr", "4i", 0.274, 0, 0.911], ["O", "4i", 0.1439, 0, 0.0372], ["O", "4i", 0.2106, 0, 0.6698], ["O", "8j", 0.0447, 0.1561, 0.3193], ["O", "8j", 0.1313, 0.352, 0.6039], ["O", "8j", 0.1381, 0.3545, 0.0249]], "relaxed_in": "r²SCAN+U (U = 1.7 eV on Mn and 1 eV on Cr)", "starting_structure": "a calculated one from the Materials Project"}, "ground_state": {"method": "r²SCAN+U", "program": "our DFT code", "energy_above_hull_meV_per_atom": 85, "magnetic_order": "antiferromagnetic"}, "notes_on_the_results": {"notes": ["The remaining notes are on the crystal's structure and ground state.", "Another structure of this formula, one built by analogy with a form of MnMoO₄, in space group P2/c, lies 39 meV per atom below the crystal.", "Another structure of this formula, a measured one (COD 4336422) in space group Cmcm, lies 17 meV per atom below the crystal."]}, "run_times": {"this_property": ["Our DFT code, r²SCAN+U single point with density of states (48 atoms, 48 k-points, 448-point k-mesh for the density of states, spin-polarised): 12 min on 16 vCPUs (Intel Xeon)."]}}